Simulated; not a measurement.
{"material": "amorphous Dy₀.₇Hf₀.₃O₁.₆₅ on monolayer MoS₂", "family": "amorphous insulators on monolayer channels", "design": {"channel": "MoS2", "host": "Dy", "guest": "Hf", "share": 0.3, "nitrogen": 0}, "what": "one cell of amorphous Dy₀.₇Hf₀.₃O₁.₆₅", "formula": "Dy26Hf11O61", "method": "Quenched from the melt with the learned potential PET-MAD, which also gave the vibrations, and relaxed with its cell in r²SCAN (our DFT code). The gap with vibrations is from one snapshot, so its difference from the gap at rest is noisy. A gap is at Γ. It passes over one filled level for every 20 anions, and up to as many empty ones that are spread over fewer than ten atoms. The optical permittivity is from r²SCAN in VASP.", "check_against_measurements": {"summary": "This method failed its check, against 20 barriers for holes by photoemission on MoS₂ and WS₂ of one or more layers. A change of insulator was 1.31 eV off (root mean square), where 0.5 was allowed and predicting no change gives 1.28. The values were 1.0 eV off, and the worst, one each of TiO₂ and ZnO, 2.5 eV. Three changes of channel on silica were 0.95 eV off, against 0.57. Six conduction edges by internal photoemission were from 0.4 eV too low to 1.4 eV too high. These figures are from before hydrogen was tethered to the anions in the melt. The channel's gap, which the barrier for electrons subtracts, is unchecked, as are the density, the permittivity and the bonds.", "properties": {}}, "known_limit": "Where our DFT code holds a lanthanide's 4f shell in the core, it uses pslibrary's PAW files with an added f projector. That projector was set by agreement with VASP, so a repeat in VASP isn't wholly independent.", "caveats": ["The learned potential treated Dy as Y. DFT has Dy with its 4f shell in the core, so the edges leave out any 4f levels.", "By our own rule, a cell is partly crystallised if its cations' strongest Bragg peak is over half a perfect crystal's. Glassy ones have 0.15 to 0.4 of it, and some lie between.", "The hybrid's gaps of these glasses can miss those of real films by about 2 eV either way. Silica's is 9.9 eV against a measured 8.9 (Afanas'ev and Stesmans, 2000)."], "quench_ps": 14.4, "partly_crystallised": false, "density_g_cm3": 8.403, "optical_permittivity_zz": 3.821, "gap_ev": {"r2scan": 4.393, "hse06": 5.388, "dielectric_dependent_pbe0": 6.235, "dielectric_dependent_pbe0_with_vibrations": 6.035}, "cations": {"Dy": {"anions_around": 6.462, "median_bond_angstrom": 2.279}, "Hf": {"anions_around": 6.091, "median_bond_angstrom": 2.107}}, "largest_force_left_ev_angstrom": 0.033, "structure_from_learned_potential": {"lattice_angstrom": [[11.292, 0.0, 0.0], [0.0, 11.292, 0.0], [0.0, 0.0, 11.292]], "sites_fractional": [["O", 0.0513, 0.0655, 0.0734], ["Dy", 0.2284, 0.4494, 0.3684], ["Dy", 0.2742, 0.2935, 0.07], ["Dy", 0.9848, 0.5063, 0.2104], ["O", 0.8643, 0.6449, 0.5635], ["O", 0.2053, 0.2956, 0.2503], ["Hf", 0.4187, 0.7838, 0.8632], ["Dy", 0.9126, 0.9216, 0.1391], ["Dy", 0.3618, 0.1248, 0.5436], ["Hf", 0.5943, 0.8507, 0.6252], ["O", 0.7562, 0.5116, 0.8028], ["O", 0.2442, 0.7633, 0.7882], ["Dy", 0.1607, 0.1013, 0.2866], ["Dy", 0.4258, 0.3778, 0.633], ["O", 0.7632, 0.8273, 0.2542], ["O", 0.9419, 0.6467, 0.3323], ["O", 0.5432, 0.8526, 0.0111], ["O", 0.8386, 0.0646, 0.2459], ["Dy", 0.4279, 0.8856, 0.3656], ["O", 0.2984, 0.2481, 0.8806], ["Dy", 0.5723, 0.2752, 0.8955], ["Dy", 0.1041, 0.7568, 0.38], ["O", 0.0437, 0.1473, 0.4253], ["O", 0.6451, 0.2927, 0.2538], ["O", 0.1648, 0.5997, 0.2382], ["Hf", 0.9785, 0.5163, 0.5386], ["O", 0.7005, 0.7405, 0.7359], ["O", 0.1577, 0.0119, 0.8825], ["O", 0.4789, 0.1767, 0.7215], ["Dy", 0.1668, 0.346, 0.7726], ["O", 0.769, 0.8678, 0.5076], ["O", 0.0879, 0.9114, 0.2489], ["Hf", 0.6457, 0.7669, 0.1328], ["O", 0.7621, 0.1721, 0.4609], ["O", 0.7198, 0.2294, 0.7723], ["O", 0.9989, 0.2454, 0.8353], ["Dy", 0.6771, 0.9618, 0.8978], ["O", 0.4485, 0.3739, 0.0401], ["O", 0.26, 0.2781, 0.6081], ["O", 0.1328, 0.5929, 0.4986], ["Hf", 0.4487, 0.9906, 0.0975], ["Dy", 0.2751, 0.6491, 0.6162], ["O", 0.3939, 0.5165, 0.2514], ["O", 0.3136, 0.6703, 0.0115], ["O", 0.5015, 0.7205, 0.2318], ["Dy", 0.1099, 0.6449, 0.9339], ["O", 0.8299, 0.066, 0.9816], ["O", 0.5012, 0.9164, 0.7797], ["Dy", 0.3563, 0.0747, 0.8322], ["O", 0.6991, 0.3434, 0.0191], ["O", 0.0862, 0.8233, 0.5773], ["Hf", 0.9884, 0.0842, 0.8968], ["O", 0.0313, 0.4099, 0.3996], ["O", 0.517, 0.4309, 0.7951], ["O", 0.9738, 0.9725, 0.7562], ["O", 0.1907, 0.4478, 0.9649], ["O", 0.5173, 0.2586, 0.5057], ["O", 0.7139, 0.9702, 0.7085], ["Dy", 0.7784, 0.2147, 0.1345], ["O", 0.3399, 0.9201, 0.9591], ["O", 0.5886, 0.5023, 0.5735], ["O", 0.3091, 0.7314, 0.3904], ["O", 0.97, 0.7153, 0.8151], ["O", 0.5699, 0.7678, 0.4615], ["Dy", 0.6463, 0.1351, 0.6258], ["Dy", 0.8211, 0.6479, 0.9285], ["Dy", 0.8782, 0.8157, 0.6674], ["Hf", 0.1417, 0.9024, 0.7253], ["O", 0.9606, 0.5704, 0.0322], ["Dy", 0.713, 0.9958, 0.3682], ["Hf", 0.3257, 0.6751, 0.1905], ["O", 0.9002, 0.3222, 0.2353], ["Dy", 0.7669, 0.6955, 0.4047], ["O", 0.8499, 0.3726, 0.5396], ["Dy", 0.6639, 0.357, 0.4343], ["O", 0.5553, 0.9742, 0.2384], ["Dy", 0.5943, 0.448, 0.1532], ["O", 0.2706, 0.0028, 0.6682], ["O", 0.4643, 0.7143, 0.6732], ["Dy", 0.4916, 0.6004, 0.41], ["O", 0.519, 0.6406, 0.8868], ["O", 0.2864, 0.5042, 0.7409], ["O", 0.3554, 0.5045, 0.5037], ["O", 0.3075, 0.0354, 0.3869], ["O", 0.6603, 0.5325, 0.3378], ["O", 0.6931, 0.609, 0.0859], ["Hf", 0.6077, 0.5802, 0.7342], ["O", 0.7774, 0.8276, 0.0093], ["O", 0.3226, 0.8657, 0.1785], ["O", 0.5352, 0.0928, 0.9759], ["Dy", 0.8556, 0.3578, 0.75], ["Hf", 0.1839, 0.9374, 0.06], ["Dy", 0.3764, 0.5038, 0.9153], ["O", 0.0208, 0.4559, 0.6963], ["O", 0.0723, 0.8116, 0.029], ["O", 0.2999, 0.095, 0.1131], ["O", 0.5337, 0.9936, 0.5213], ["Hf", 0.9214, 0.2578, 0.4025]]}, "structure_after_r2scan": {"lattice_angstrom": [[11.262, -0.241, 0.135], [-0.241, 11.261, -0.079], [0.135, -0.079, 11.171]], "sites_fractional": [["O", 0.0331, 0.0343, 0.0785], ["Dy", 0.2155, 0.452, 0.3655], ["Dy", 0.283, 0.2944, 0.0806], ["Dy", 0.9748, 0.5193, 0.1929], ["O", 0.8801, 0.6539, 0.5467], ["O", 0.2048, 0.2881, 0.26], ["Hf", 0.4201, 0.7801, 0.8622], ["Dy", 0.9165, 0.8901, 0.1699], ["Dy", 0.3698, 0.115, 0.5552], ["Hf", 0.5945, 0.8565, 0.6223], ["O", 0.766, 0.5313, 0.7979], ["O", 0.2459, 0.7547, 0.7866], ["Dy", 0.1623, 0.0968, 0.3028], ["Dy", 0.4245, 0.3795, 0.6309], ["O", 0.7404, 0.8265, 0.2556], ["O", 0.9315, 0.6875, 0.2875], ["O", 0.5427, 0.8554, 0.0092], ["O", 0.8381, 0.0555, 0.241], ["Dy", 0.4227, 0.882, 0.3673], ["O", 0.309, 0.2504, 0.8865], ["Dy", 0.5715, 0.2734, 0.8892], ["Dy", 0.098, 0.7509, 0.3894], ["O", 0.0347, 0.1605, 0.4286], ["O", 0.6399, 0.2914, 0.2425], ["O", 0.1533, 0.5965, 0.2376], ["Hf", 0.9658, 0.5057, 0.5609], ["O", 0.7083, 0.7534, 0.7337], ["O", 0.1546, 0.9999, 0.8912], ["O", 0.4905, 0.1714, 0.7286], ["Dy", 0.1674, 0.3366, 0.7826], ["O", 0.7653, 0.8684, 0.4998], ["O", 0.0949, 0.907, 0.2587], ["Hf", 0.6431, 0.7637, 0.1213], ["O", 0.7555, 0.1774, 0.4455], ["O", 0.7294, 0.2593, 0.7703], ["O", 0.0126, 0.2441, 0.8752], ["Dy", 0.6775, 0.9655, 0.8929], ["O", 0.4627, 0.3741, 0.0391], ["O", 0.2644, 0.2636, 0.6247], ["O", 0.1234, 0.5896, 0.5126], ["Hf", 0.4452, 0.9898, 0.0987], ["Dy", 0.2784, 0.644, 0.6149], ["O", 0.3766, 0.513, 0.2438], ["O", 0.3163, 0.6662, 0.0047], ["O", 0.4973, 0.7131, 0.222], ["Dy", 0.1249, 0.6298, 0.9184], ["O", 0.8142, 0.0914, 0.9645], ["O", 0.5048, 0.9182, 0.7805], ["Dy", 0.3541, 0.07, 0.8386], ["O", 0.722, 0.3465, 0.0071], ["O", 0.0787, 0.8374, 0.5723], ["Hf", 0.9842, 0.077, 0.9089], ["O", 0.0176, 0.4279, 0.3924], ["O", 0.5227, 0.4327, 0.7907], ["O", 0.972, 0.9774, 0.7582], ["O", 0.1975, 0.4423, 0.9788], ["O", 0.5173, 0.2586, 0.5109], ["O", 0.7178, 0.9843, 0.6995], ["Dy", 0.7733, 0.2025, 0.1326], ["O", 0.3379, 0.9136, 0.9616], ["O", 0.589, 0.5133, 0.5643], ["O", 0.3046, 0.7212, 0.3933], ["O", 0.9967, 0.7381, 0.8016], ["O", 0.5629, 0.7678, 0.457], ["Dy", 0.6619, 0.1522, 0.6274], ["Dy", 0.8394, 0.6726, 0.9138], ["Dy", 0.8803, 0.835, 0.649], ["Hf", 0.1324, 0.8885, 0.737], ["O", 0.9547, 0.5438, 0.9948], ["Dy", 0.7018, 0.9962, 0.3669], ["Hf", 0.3176, 0.6711, 0.186], ["O", 0.8998, 0.3257, 0.2174], ["Dy", 0.7639, 0.6934, 0.3984], ["O", 0.8351, 0.3832, 0.5145], ["Dy", 0.6598, 0.3603, 0.4263], ["O", 0.5474, 0.9807, 0.2406], ["Dy", 0.6124, 0.4485, 0.1409], ["O", 0.2746, 0.9883, 0.6782], ["O", 0.4684, 0.7129, 0.677], ["Dy", 0.4867, 0.5971, 0.3989], ["O", 0.5265, 0.6434, 0.8884], ["O", 0.2837, 0.5038, 0.7486], ["O", 0.3502, 0.4972, 0.5016], ["O", 0.3056, 0.0289, 0.3976], ["O", 0.6576, 0.5335, 0.3242], ["O", 0.7111, 0.6139, 0.0754], ["Hf", 0.6157, 0.5847, 0.7314], ["O", 0.7851, 0.8405, 0.009], ["O", 0.3222, 0.8592, 0.1828], ["O", 0.536, 0.0946, 0.9783], ["Dy", 0.8611, 0.3733, 0.8554], ["Hf", 0.1784, 0.9257, 0.0665], ["Dy", 0.3846, 0.4986, 0.9174], ["O", 0.0102, 0.4445, 0.7202], ["O", 0.0809, 0.7799, 0.0408], ["O", 0.2935, 0.0896, 0.1167], ["O", 0.537, 0.9949, 0.5204], ["Hf", 0.9167, 0.2666, 0.3889]]}, "run_times": ["r²SCAN and HSE06 on the channel in our DFT code, 2 runs (3 to 12 atoms): 8 to 30 s each on 16 vCPUs (AMD EPYC, Intel Xeon).", "melt, quench and vibrations of the glass with PET-MAD, 6 runs (98 atoms): 1,525 to 2,389 s each on 4 vCPUs (AMD EPYC).", "r²SCAN relaxation of the glass in our DFT code, 6 runs (98 atoms): 122 to 829 s each on 16 vCPUs (AMD EPYC).", "levels of the glass in our DFT code, once with HSE06 and twice with dielectric-dependent PBE0, 6 runs (98 atoms): 315 to 816 s each on 16 vCPUs (AMD EPYC, Intel Xeon).", "melt and quench of the film with PET-MAD, 16 runs (118 atoms): 1,806 to 2,232 s each on 4 vCPUs (AMD EPYC).", "relaxation of the sheet on the film with PET-MAD and D3, 16 runs (154 atoms): 450 to 944 s each on 4 vCPUs (AMD EPYC).", "r²SCAN+rVV10 relaxation of the stack in our DFT code, 16 runs (154 atoms): 80 to 267 s each on 16 vCPUs (AMD EPYC, Intel Xeon)."]}